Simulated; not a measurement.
{"formula": "MgF2", "space_group": "Pbcn", "property": "point defect", "of": {"defect": "Ni on Mg's site"}, "method": {"name": "r²SCAN supercell at one k-point, searched from several starting structures in PBEsol, corrected for its size, and set against HSE06's band edges", "program": "VASP 6.6.1, with our DFT code for the band edges and the permittivity, and pydefect 0.10.1 for the correction", "known_error": "Twenty-nine levels of Ti to Cu, nearly all in tetrahedral semiconductors, were 0.2 eV from measured ones on average, but both in gaps of over 3.5 eV were 0.8 too high; formation energies were 0.5 eV off for Schottky and Frenkel pairs, nearly all in halides, and a like calculation of neutral oxygen vacancies was 0.8 eV off."}, "notes": ["Charges from +2 to −2 were calculated, in a supercell of 96 atoms whose images lie 10.7 Å apart. There, at one mean-value k-point, away from Γ, VASP relaxed 27 defect structures with PBEsol, and then, with r²SCAN, the best at each charge that the defect held. A relaxation stops, often at its first step in the second functional, once it is predicted to gain under 4 meV more in the first or 8 meV in the second, and that gain is counted. One that runs out of steps may have up to 50 meV left. The size correction (after Kumagai and Oba) uses a static permittivity of 5.3 to 5.5 by axis.", "An electron that might trap itself beside it wasn't sought. Only the nearest neighbours are listed, so longer bonds may be left out.", "The remaining notes are on the crystal's structure and ground state.", "The gap of a halide in r²SCAN is typically 25 to 35% too narrow, by our tests."], "caution": "Some of these results are doubtful; see the notes after them.", "structure": {"cell": {"a": 4.582, "b": 5.554, "c": 5.045}, "sites": [["Mg", "4c", 0, 0.1565, 0.25], ["F", "8d", 0.2297, 0.1151, 0.5822]], "relaxed_in": "r²SCAN", "starting_structure": "a calculated one from the Materials Cloud three-dimensional crystals database, as copied in the data set Massive Atomic Diversity"}, "values": {"stable_charges": null, "transition_levels": null, "formation_energy_with_fermi_level_at_valence_band_top_eV": null, "formation_energy_with_fermi_level_in_mid_gap_eV": null}, "ground_state": {"method": "r²SCAN", "program": "our DFT code", "energy_above_hull_meV_per_atom": 7, "magnetic_order": "none"}, "notes_on_the_results": {"notes": ["The band edges are HSE06's, by our DFT code, 9.7 eV apart. Aligned by the mean electrostatic potential, HSE06's valence-band top lies 1.11 eV below r²SCAN's, and its conduction-band bottom 0.31 eV above r²SCAN's, whose gap is 8.25 eV with the supercell's settings. Unless it is said below, a deep level stays put while those edges move, so its depth changes by that edge's shift.", "The defect's levels aren't settled, since at a charge of −1 and −2 a run didn't finish or didn't settle.", "The study goes on without counting those runs of the defect, so none of the numbers below is settled. As the Fermi level rises through the gap, the defect's charge goes from +2 to +1, then 0, then −1. (+2/+1) lies 0.74 eV above the valence-band top and 8.92 eV below the conduction-band bottom. (+1/0) lies 2.07 eV above the valence-band top and 7.59 eV below the conduction-band bottom. (0/−1) lies 8.42 eV above the valence-band top and 1.24 eV below the conduction-band bottom.", "At a charge of 0, with two unpaired electrons and 90% of the atoms' spin on one Ni, it has 6 F at 2.00 to 2.03 Å, where Mg had 6 F at 1.96 to 2.02 Å. At a charge of −1, with one unpaired electron and 94% of the atoms' spin on one Ni, it has 6 F at 2.04 to 2.42 Å, where Mg had 6 F at 1.96 to 2.02 Å. At a charge of +1, with three unpaired electrons and 74% of the atoms' spin on one Ni, it has 6 F at 1.90 to 1.94 Å, where Mg had 6 F at 1.96 to 2.02 Å. At a charge of +2, it has 6 F at 1.80 Å, where Mg had 6 F at 1.96 to 2.02 Å.", "Formation energy, not settled: 0.17 eV with the Fermi level in mid-gap (−2.64 eV at the valence-band top and −1.07 eV at the conduction-band bottom), under the conditions of growth that favour the defect most, with chemical potentials, counted from the elements at 0 K, of 0.00 eV for Ni and −4.71 eV for Mg, in equilibrium with solid Mg₂NiF₆ from Alexandria. Where the energy is below zero, the defect would form until it had moved the Fermi level.", "At a charge of +1 the defect can capture an electron from the conduction-band bottom, which frees 7.59 eV. Its luminescence isn't settled, since its levels aren't, so these numbers are only for information. The atoms then move, by 1.5 amu^½ Å in mass-weighted distance, and give 1.40 eV to phonons, so the emission peaks at 6.19 eV. Of that relaxation, 0.64 eV is the correction for the cell's size, mostly for the ions' polarisation beyond it. The motion and its forces are only those within the cell. By the forces that set off that motion, the phonons' mean energy is 66 meV, and so the Huang–Rhys factor is 21. That makes the band 0.71 eV wide at half its height in the cold, and 0.77 eV at 300 K. The two states' parabolas cross 6.9 eV up, which is the classical barrier to capture without light. Any error in HSE06's gap passes into these energies.", "At a charge of +2, −1 and −2 at least one starting structure didn't settle, or rearranged the whole cell, and is left out. Where Ni has a partly filled d or f shell, its levels are less sure, since r²SCAN misplaces such a shell.", "The remaining notes are on the crystal's structure and ground state.", "The crystal lies 7 meV per atom above another structure of this formula, one from the Materials Project in space group P4_2/mnm."]}, "run_times": {"this_property": ["Our DFT code, r²SCAN single point (12 atoms, 72 k-points): 3 s on 4 vCPUs (AMD EPYC 9R05).", "Our DFT code, HSE06 single point with band energies (12 atoms, 54 k-points, bands at 1 k-point): 17 s on 16 vCPUs (AMD EPYC).", "Our DFT code, r²SCAN single point with band energies (12 atoms, 192 k-points, bands at 4 k-points): 9 s on 4 vCPUs (AMD EPYC).", "Our DFT code, r²SCAN DFPT Γ-point phonons, permittivity and Born charges with their ground state (12 atoms, 72 k-points, further k-points of its own for the field's response): 13 s on 16 vCPUs (AMD EPYC).", "pydefect, finite-size charge corrections, 25 runs: 2 to 3 s each on 4 vCPUs, summing to 66 s.", "Its runs, timed or not, include those on the perfect crystal, and any on an element, but not those behind its hull of competing phases."]}}